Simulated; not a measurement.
{"material": "amorphous Ti₈₈Pb₁₂ oxide", "nominal_atomic_percent": {"O": 65.28, "Pb": 4.17, "Ti": 30.56}, "how_its_cells_were_made": "The learned potential PET-MAD-S 1.6 cooled 6 melts of about 99 atoms (starting temperature 2900 to 3300 K) at 64 to 73 K/ps, with its pressure corrected to DFT's, to 45% of their starting temperature, and then to 300 K in a few ps. VASP, in r²SCAN+rVV10 without spin, then relaxed each glass's atoms and volume at 0 K. Springs kept the hot anions from pairing. So fast a quench leaves more disorder than a real glass has, and the composition may really crystallise or unmix.", "cell": "Number 3 of 5. One cell's values scatter about the glass's.", "atoms_in_the_cell": {"O": 64, "Pb": 4, "Ti": 30}, "structure": {"method": "A learned potential's quench, last relaxed in r²SCAN+rVV10 by our DFT code.", "cubic_cell_side_angstrom": 10.605, "positions_angstrom": {"O": [[3.48, 8.91, 4.44], [7.18, 3.55, 3.58], [4.67, 1.38, 7.49], [1.87, 7.96, 0.97], [0.88, 9.12, 6.09], [1.13, 1.35, 5.87], [9.97, 2.9, 1.13], [9.53, 1.12, 2.86], [10.58, 10.22, 0.76], [0.36, 7.18, 9.27], [8.81, 0.55, 7.39], [8.36, 8.09, 9.72], [0.58, 7.67, 3.53], [1.52, 2.16, 2.7], [6.88, 9.66, 7.7], [8.79, 4.8, 2.31], [4.34, 5.06, 7.41], [5.24, 3.68, 5.66], [1.71, 7.04, 6.98], [5.56, 10.43, 5.78], [0.87, 4.92, 2.63], [3.24, 7.18, 9.45], [4.86, 3.37, 9.6], [10.33, 3.47, 7.58], [1.98, 9.8, 9.46], [8.19, 5.36, 9.88], [9.97, 7.17, 1.4], [6.64, 6.56, 6.29], [4.69, 9.75, 9.41], [9.15, 8.23, 5.85], [7.21, 9.69, 1.47], [8.35, 0.35, 10.12], [7.64, 1.76, 1.56], [2.78, 2.88, 7.41], [5.73, 4.92, 1.25], [9.26, 9.19, 2.79], [1.53, 4.37, 5.74], [5.67, 8.11, 3.35], [0.25, 5.1, 0.03], [9.71, 0.11, 5.18], [1.86, 4.93, 8.58], [9.43, 6.33, 7.39], [9.97, 2.95, 4.35], [8.34, 4.47, 5.89], [7.2, 6.93, 1.52], [3.04, 10.21, 6.83], [7.45, 1.55, 5.34], [10.16, 9.34, 8.22], [10.14, 5.77, 4.91], [1.69, 2.59, 10.3], [5.6, 5.59, 3.9], [0.97, 10.16, 3.41], [4.57, 8.21, 0.97], [4.41, 8.25, 7.08], [3.49, 6.41, 5.42], [0.67, 1.18, 8.52], [3.38, 1.37, 4.5], [4.12, 2.63, 1.78], [2.76, 0.27, 1.03], [2.8, 5.01, 0.64], [7.26, 9.61, 4.3], [6.79, 3.18, 7.58], [4.85, 0.21, 2.72], [8.09, 6.75, 3.82]], "Pb": [[6.23, 6.87, 10.06], [8.48, 3.17, 9.16], [3.67, 6.98, 2.77], [5.69, 0.63, 0.57]], "Ti": [[3.05, 1.33, 6.23], [4.99, 3.19, 7.75], [1.84, 6.15, 9.97], [0.9, 3.75, 1.15], [5.16, 5.67, 5.71], [7.51, 10.47, 5.9], [0.48, 8.67, 1.89], [2.55, 5.35, 6.83], [9.44, 6.57, 10.26], [7.01, 3.25, 5.48], [10.6, 7.7, 7.4], [10.13, 5.99, 3.03], [5.2, 9.71, 4.1], [3.21, 1.3, 2.57], [4.34, 4.0, 0.6], [3.35, 8.74, 10.41], [8.74, 0.13, 1.44], [4.91, 9.95, 7.61], [8.39, 6.44, 5.8], [8.39, 9.75, 8.82], [1.3, 3.0, 8.47], [10.27, 9.05, 4.55], [6.96, 5.36, 2.68], [7.44, 8.3, 2.76], [10.3, 4.08, 5.72], [0.45, 1.25, 3.98], [2.89, 8.39, 6.09], [1.35, 0.5, 10.36], [8.7, 2.82, 2.61], [10.58, 0.19, 7.0]]}}, "density": {"method": "The volume that VASP's r²SCAN+rVV10 gave after the learned potential's quench.", "known_error": "It was 4% from the measured density (root mean square) in 45 oxide glasses and dense films.", "g_per_cm3": 4.58}, "thermal_conductivity": {"method": "Calculated by the harmonic theory of Allen and Feldman, in r²SCAN+rVV10 without spin, by our plane-wave PAW DFT code. That relaxed the cell's atoms again at its volume, to 0.003 eV/Å, and found its force constants by perturbation theory, at 500 eV and Γ. They were interpolated to 4×4×4 wavevectors, with the long-ranged forces of the Born charges. A mode's diffusivity sums its couplings to the others by the heat flux, and we gave that sum's delta function a Gaussian's standard deviation of 1.2 meV, which is four spacings of the lower half of the modes. The modes have Bose–Einstein statistics, and the structure is frozen at every temperature. Anharmonicity, the long free paths of sound waves, any electrons' heat and a film's interfaces are left out.", "known_error": "It usually reads low, and it failed its check on films. For about 55 bulk oxide glasses at room temperature, it gave a median 0.8 of the measured value, and 0.65 to 1.1 for eight in ten. About a quarter of those were measured as diffusivities, which we multiplied by our own heat capacities. For 19 oxide and nitride films the median was 0.8 too, but that range was 0.5 to 1.6, and it predicted the changes between one laboratory's films no better than assuming none. In–Zn and In–Ga–Zn oxides read 0.45 to 0.75, and no oxide of Hf or Zr could be checked. Other temperatures are nearly unchecked, and the cold values can be much lower still, as Si₃N₄'s was at 100 K.", "cautions": ["Some of these results are doubtful; see the notes after them."], "at_300_k_w_per_m_k": 1.02, "along_x_y_and_z_at_300_k_w_per_m_k": [0.965, 1.08, 1.03], "by_temperature_w_per_m_k": {"100 K": 0.461, "150 K": 0.675, "200 K": 0.831, "250 K": 0.944, "300 K": 1.02, "400 K": 1.13, "500 K": 1.18, "600 K": 1.22}, "notes_on_the_results": {"cautions": ["In this cell, some interpolated modes away from Γ are imaginary, and are left out."]}}, "dielectric_response": {"method": "Perturbation theory in r²SCAN+rVV10 by our DFT code, on a shifted 2×2×2 mesh, with the ions' part from the harmonic modes at Γ. One soft mode can dominate that part in a cell.", "known_error": "These weren't themselves checked against measurements. In 356 oxide cells both constants were a median 2% above those of a method in VASP, whose static constant erred by about 25% against measured oxides. That one was 1.6 to 1.8 times too high for five of nine films with much La or Zr, and only 0.4 to 0.6 of the four highest measured constants, those of Nb₂O₅, SrTa₂O₆, LaLuO₃ and a bismuth borate.", "electronic_dielectric_constant": 5.42, "static_dielectric_constant": 31.5, "mean_born_charges_e": {"O": -2.65, "Pb": 3.42, "Ti": 5.2}}, "notes_on_the_results": {"remarks": ["One melt gave no relaxation. The relaxation stalled."]}, "run_times": ["r²SCAN+rVV10 relaxation, perturbation theory with a field and Allen–Feldman sums in our DFT code (98 atoms): 592 s on 16 vCPUs (AMD EPYC)."]}